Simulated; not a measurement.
{"formula": "Y4Mg3Fe2", "space_group": "P2/m", "property": "magnetocrystalline anisotropy and orbital moments", "method": {"name": "r²SCAN with spin–orbit coupling, in the projected form, by second variation, summed by tetrahedra", "program": "dft", "known_error": "On 20 ferromagnetic metals in our tests, given their measured structures and orders, it had the measured easy direction for 16 and the anisotropy constant within a factor of two for 10, but another order can reverse its sign. r²SCAN has no unique form for spins that can tilt. On 60 random magnets with small cells, in the DFT code but with smearing, older PAW data and coarser k-meshes, the spin–orbit part in its multicollinear form, which we trust less, differed from the projected form's by a median of 21%, and had the other sign for 6. In the projected form, second variation came within 10% of self-consistent runs for 56 of the 58 of those that had both."}, "notes": ["The anisotropy is for 0 K, and includes the dipolar energy. We haven't tested the orbital moments against measurements.", "An element's sites are numbered as they come in the structure.", "The remaining notes are on the crystal's structure and ground state.", "r²SCAN puts the magnetic metals Cr, Fe and Co too low in energy beside many of their compounds, so one that has been made can seem unstable, most of all where that element is among its competing phases.", "r²SCAN can give a metal moments that are too large, or that the real one lacks, and can choose the wrong order."], "structure": {"cell": {"a": 7.581, "b": 3.79, "c": 8.232, "beta": 109.67}, "sites": [["Y", "2m", 0.0926, 0, 0.7248], ["Y", "2m", 0.3912, 0, 0.1859], ["Mg", "1b", 0, 0.5, 0], ["Mg", "2n", 0.2911, 0.5, 0.5037], ["Fe", "2n", 0.3602, 0.5, 0.9016]], "relaxed_in": "r²SCAN", "starting_structure": "a calculated one from the Open Quantum Materials Database"}, "values": {"anisotropy_constant_MJ_per_m3": 0.022, "anisotropy_energy_meV_per_magnetic_atom": 0.015, "easy_axis": "[1 0 0.90]", "hard_axis": "[1 0 −0.96]", "direction_is_clear_of_the_k_point_error": true, "spin_magnetisation_T": 0.15, "orbital_moments_μB": {"spins along [1 0 0.90]": {"Y1": 0.002, "Y2": -0.011, "Fe": 0.046}, "spins along b": {"Y1": -0.003, "Y2": -0.007, "Fe": 0.046}}}, "ground_state": {"method": "r²SCAN", "program": "dft", "energy_above_hull_meV_per_atom": 77, "magnetic_order": "ferromagnetic"}, "notes_on_the_results": {"notes": ["Spin–orbit coupling is added to the collinear state by second variation. In r²SCAN the spin moments within atomic spheres are Y1 −0.07, Y2 −0.24, Mg1 −0.04, Mg2 −0.03, Fe 2.25 μB.", "The easiest direction is [1 0 0.90]. Spins along b cost 0.0154 meV per magnetic atom more, and along [1 0 −0.96], the hardest, 0.1022. The barrier between the first two is K = 0.0222 MJ/m³, to within about 0.0105 from the k-points and how they are summed.", "In meV per magnetic atom, the energy along b less that along [1 0 0.90] is made of −0.0251 from spin–orbit coupling in second variation with smearing, +0.0147 from removing the smearing and +0.0259 from the dipolar fields between the atoms (without a sample's shape). Half the change in each element's spin–orbit energy is Y +0.0138, Mg +0.0017, Fe −0.0408. That splits what two elements cause together equally between them, and would add up to the first part if second order were exact. The shares leave out what removing the smearing adds, so they are at best a rough guide to which element causes the anisotropy.", "Orbital moments are means over a site's atoms, projected on orthogonalised (Löwdin) atomic orbitals, in second variation, and positive where parallel to the atom's spin.", "The anisotropy field 2|K|/M would be 0.367 T and the hardness 1.10, but no field, magnetic hardness or energy product is given as a value where μ₀M is under 0.2 T.", "The dipolar part is summed over the spin density of the run without spin–orbit coupling. It leaves out each atom's field on itself, taking an atom to be all the points that lie nearest to it. With touching spheres as the atoms, it would be +0.0301 meV per magnetic atom, in place of +0.0259.", "In its projected form, r²SCAN sees the spin density only along the direction that is being tested, so a tilt of the spins away from that direction has no exchange field.", "The finest k-mesh has 1,536 points. The directions' energies are summed on it by tetrahedra, which have no smearing but converge more slowly with the k-mesh. The density, the spin and orbital moments and the elements' shares have a Gaussian smearing of 0.1 eV. The PAW data and the cutoff, of 561 eV, are the defaults of the DFT code."]}, "run_times": {"this_property": ["r²SCAN single point (9 atoms, 192 k-points, spin-polarised): 60 s on 4 vCPUs (Intel Xeon).", "NumPy and SciPy, dipolar sum over the spin density: 8 s on 4 vCPUs (Intel Xeon).", "r²SCAN single point with force-theorem magnetic anisotropy, continued from the converged state (9 atoms, 192 k-points, 1,536-point k-mesh for the non-self-consistent bands, spin-polarised): 7.6 min on 4 vCPUs (Intel Xeon).", "Together these used 35 vCPU-minutes."]}}